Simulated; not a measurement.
{"formula": "CaIr2As2", "space_group": "P3_221", "property": "Mössbauer parameters", "of": {"nucleus": "193Ir"}, "method": {"name": "r²SCAN", "program": "dft", "known_error": "These runs use's own PAW data, which differ from the ground state's."}, "notes": ["Spin–orbit coupling is left out, which can move the gradients at and beside Ir. In our tests it moved some heavy elements' by next to nothing, and Bi's in Bi₂Se₃ by over half."], "caution": "The crystal's structure or ground state is in some doubt; see the notes after the results.", "values": {"sites": {"Ir1": {"isomer_shift_mm_per_s": -0.86, "quadrupole_splitting_mm_per_s": 2.67, "Vzz_1e21_V_per_m2": 17.3, "asymmetry": 0.03, "Vzz_axis": "at 35° to its shortest bond (to As)"}, "Ir2": {"isomer_shift_mm_per_s": -0.35, "quadrupole_splitting_mm_per_s": -2.36, "Vzz_1e21_V_per_m2": -14.2, "asymmetry": 0.68, "Vzz_axis": "at 85° to its shortest bond (to As)"}}, "mean_isomer_shift_mm_per_s": -0.6}, "structure": {"cell": {"a": 6.856, "c": 7.332}, "sites": [["Ca", "3a", 0.3951, 0, "2/3"], ["Ir", "3a", 0.8683, 0, "2/3"], ["Ir", "3b", 0.4773, 0, "1/6"], ["As", "6c", 0.1088, 0.7682, 0.0447]], "relaxed_in": "r²SCAN", "starting_structure": "a guess, made by putting other elements into another crystal's structure, and relaxing or resizing it with learned potentials"}, "ground_state": {"method": "r²SCAN", "program": "dft", "energy_above_hull_meV_per_atom": 58, "magnetic_order": "none"}, "notes_on_the_results": {"notes": ["The parameters are for atoms at rest. Velocities are for the γ ray of 73 keV. The splitting has the sign of eQVzz, for the ground level's tabulated quadrupole moment Q of +751 mb (Stone, IAEA, INDC(NDS)-0833, 2021). A site's number counts its element's sites in the structure's order.", "By Löwdin's projections in the DFT code, Ir1's d orbitals hold 8.11 electrons, and dxy + dx²−y² − (dxz + dyz)/2 − dz² is +0.22, with z along the axis of Vzz; Ir2's d orbitals hold 8.14 electrons, and dxy + dx²−y² − (dxz + dyz)/2 − dz² is −0.16, with z along the axis of Vzz. These counts move charge from anions to cations, so they compare only between sites with like neighbours, and to about 0.03 electron. A positive imbalance makes Vzz more positive, but uneven p orbitals, which aren't counted, often outweigh it.", "The isomer shift is against Ir metal, from the density at the nucleus by a straight line that is fitted to the measured shifts of 7 sites. So few sites make the known error itself unsure, and five of them are complex ions, which we calculated in salts of our own choice.", "The remaining notes are on the crystal's structure and ground state.", "Learned potentials relaxed some other structures of this formula and put them higher, and DFT didn't calculate them, so one may still be lower.", "In r²SCAN, a gap as narrow as this crystal's is often half the real one, or less."]}, "run_times": {"this_property": ["r²SCAN single point with electric field gradients (15 atoms, 144 k-points): 27 s on 4 vCPUs (Intel Xeon).", "r²SCAN single point (15 atoms, 144 k-points): 55 s on 4 vCPUs (Intel Xeon).", "Together these used 5.5 vCPU-minutes."]}}